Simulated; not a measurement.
{"defect": "Al in place of W", "place": "in the electrode's outer plane at interface 1", "stack": "orthorhombic Hf₀.₅Zr₀.₅O₂ between W(001) electrodes", "series": ["The electrode's outermost W site at interface 1, in a stack of orthorhombic Hf₀.₅Zr₀.₅O₂ between W(001) electrodes, by what takes it", "Al in place of W, in a stack of orthorhombic Hf₀.₅Zr₀.₅O₂ between W(001) electrodes, by its depth"], "model": "The clean cell has 258 atoms and an area of 133 Å², with sides of 11.4 and 11.7 Å. It repeats the electrode and the oxide with no vacuum, so it's a shorted capacitor with two interfaces, whose outer planes of metal are 18.3 Å apart. The electrode is 6 atomic planes of bcc W(001). It's strained by +3.0% and −1.2% in the plane, to fit the oxide, which has r²SCAN's lattice. The oxide has its exact formula, with no further oxygen for the electrode. Its interior is polarised across the layers, from interface 2 towards interface 1, and its planes of Hf and Zr alternate. From interface 1 to 2, its planes of 10 cations have 10, 20, 20, 20, 20, 18 and 12 O atoms before, between and after them. At interface 2 the electrode has drawn O outwards, so that the oxide's outer layers there are rebuilt and have O vacancies of their own. The learned potential PET-MAD annealed its faces from 2200 K, with springs that kept the electrode whole and the layers from mixing. r²SCAN took the lowest of 3 such stacks, tried 14 local disturbances on it (none of the last round lowered it by over 0.06 eV), and relaxed its atoms and period. It is one model, and a real interface has many structures.", "method": "Plane-wave PAW DFT, with waves that fade out about a cutoff of 510 eV and end at 561, a shifted 2×2×1 k-mesh and 0.2 eV of Gaussian smearing, extrapolated to none. The meta-GGA r²SCAN relaxed all the atoms. The screened hybrid HSE06, the meta-GGA LAK and the GGA PBEsol are single points on its structures. Each functional's last run had a search for lower electronic states, and a free spin unless a note says otherwise. A hybrid gives the oxide the widest gap of these, and is the least suited to the metal. The learned potential PET-MAD relaxed 11 starts at this site. r²SCAN relaxed 1 of the resulting forms. Before r²SCAN's lowest form was chosen, another learned potential relaxed 64 distortions of the best so far, and r²SCAN relaxed 3 of the new forms that it gave. The lattice is the clean stack's. Every formation energy includes r²SCAN's step to a 4×4×1 mesh, which is +0.04 eV. The oxide's band edges are its bulk's in the same functional, lined up by the potential at its inner atoms. The cell is neutral, so any charge on the defect comes from the electrodes, whose Fermi level sets it. Every value is for this cell's 7.5 × 10¹³ defects per cm², with no correction to a lone defect. Inside the oxide that density favours smaller charges, lowers a positive defect's levels and raises a negative one's. No value has vibrations or temperature.", "known_errors": "Against 10 measured barriers for electrons, in stacks with stoichiometric interfaces, HSE06 was 1.34 eV off on average (42% of their size), mostly too low. That failed our check, as it did no better between like cases than predicting no change. Against 8 measured barriers for electrons, in stacks with oxidised interfaces, HSE06 was 0.80 eV off on average (25% of their size), mostly too low. That failed our check, as it did no better between like cases than predicting no change. A defect's shift of the barrier had the measured sign in 9 of 9 cases in HSE06, as a median over sites, though 7 of those medians were under 0.1 eV. No formation energy or size of a shift was checked. Where this model's barriers differ from a real gate's, a defect inside the oxide can take another charge there, and its energy differs by about its charge times that. In r²SCAN, doubling the cell's area (at one k-point) lowered the formation energies of charged defects inside the oxide by 0.07 to 0.21 eV in HfO₂ (four cases, averaging 3.5% of their mean size) and by 0.4 to 0.5 eV in SiO₂ (three, 23%). It moved two in amorphous Al₂O₃ by −0.1 and +0.7 eV, the second of which had rebuilt the small cell's glass, and two at an interface by up to 0.06 eV. A harder search, from other random starts, agreed within 0.02 eV in 22 of 23 sampled cases, and lowered one O vacancy in a glass by 1.4 eV (23%). Both used only PET-MAD. Further starts from another learned potential lowered 5 of 50 cases by over 0.1 eV, by a median of 0.4 eV (19%) and up to 4.8, and the method says whether this case had those. No search annealed, so a lower form can still be missed, above all in a glass.", "notes": ["The barrier's shift is this form's, and not the defect's in general. In r²SCAN another form is 0.08 eV higher, and at this cell's density shifts it by +0.02 eV instead of −0.09.", "In r²SCAN and PBEsol the oxide's inner atoms hold a little charge at the Fermi level, in the tails of the electrode's states or in states of their own."], "conventions": "A formation energy exchanges atoms with fcc Al and bcc W. A solid element has its r²SCAN structure and no spin, and a hybrid's energy for a metal is a doubtful zero. Edges and peaks count from the Fermi level, and the near atoms' places from the defect, with z rising through the oxide from interface 1 to 2. The barrier runs from the Fermi level to the oxide's conduction edge. The bands' shift fades towards a far electrode because the two are shorted. The barrier's shift follows that of the bands back to the nearer interface, and a positive one raises the electrode's effective work function.", "the_site_in_the_clean_stack_in_r²SCAN": [{"atom": "W71", "bonds_angstrom": ["W 2.55", "W 2.73", "W 2.73", "Hf 2.80", "W 2.81", "W 3.02", "Hf 3.18", "W 3.18", "W 3.23", "W 3.27"], "bader_charge": -0.65}], "formation_energy_eV": {"HSE06": -1.13, "LAK": -0.97, "r²SCAN": -1.03, "PBEsol": -0.9}, "electron_barrier_of_the_clean_interface_eV": {"HSE06": 1.09, "LAK": 0.78, "r²SCAN": 0.76, "PBEsol": 0.59}, "shift_of_that_barrier_eV": {"HSE06": -0.11, "LAK": -0.11, "r²SCAN": -0.09, "PBEsol": -0.08}, "agreement_of_the_functionals": {"formation_energy": "the same sign in all, with a spread of 0.23 eV, or 23% of its mean size", "shift_of_the_barrier": "the same sign in all, with a spread of 0.03 eV, or 31% of its mean size"}, "relaxed_structure": {"r²SCAN": {"bonds_angstrom": {"Al259": {"W60": 2.71, "W56": 2.75, "W59": 2.77, "W55": 2.78, "Hf95": 2.8, "W70": 3.02, "W72": 3.04, "W45": 3.09, "W75": 3.19}}, "new_bonds_between_host_atoms_angstrom": {"W68–W72": 3.35, "Hf94–O105": 2.17}, "largest_move_of_a_host_atom_angstrom": {"within 5 Å": 0.56, "beyond": 0.69}, "near_atoms_angstrom": {"Al259": [0.0, 0.0, 0.0], "W60": [-2.14, -0.47, -1.58], "W56": [-0.26, 2.28, -1.51], "W59": [0.39, -2.26, -1.56], "W55": [2.31, 0.48, -1.48], "Hf95": [1.23, -0.53, 2.46], "W70": [2.45, -1.76, -0.03], "W72": [-2.5, 1.73, -0.05], "W45": [0.08, 0.02, -3.09], "W75": [-1.79, -2.64, -0.06], "W67": [2.16, 2.86, 0.05], "O83": [-3.31, 0.51, 1.48], "O114": [-0.56, -0.54, 3.63], "Hf92": [-2.49, -1.16, 2.59], "O82": [-1.82, -3.0, 1.96], "O87": [3.11, -1.59, 1.98], "Hf94": [-0.25, 3.25, 2.4]}}}, "other_minima_without_the_electronic_search": {"r²SCAN": [{"eV_higher": 0.08, "bonded_to": "eight W and one Hf"}, {"eV_higher": 0.15, "bonded_to": "seven W and one Hf"}, {"eV_higher": 1.28, "bonded_to": "twelve W"}]}, "electrons": {"HSE06": {"oxide_edges_nearest_the_defect_in_the_clean_stack_eV": {"valence": -4.48, "conduction": 1.09}, "bader_charges": {"Al259": 0.49, "W60": -0.25, "W56": -0.24, "W59": -0.16, "W55": -0.2, "Hf95": 2.07, "W70": -0.02}, "their_changes_from_the_clean_stack": {"W60": -0.24, "W56": -0.24, "W59": -0.17, "W55": -0.18, "Hf95": 0.0, "W70": -0.12}, "spin_on_the_near_atoms_muB": 0.0, "shift_of_the_oxide's_bands_eV_by_distance_from_that_interface": {"4 Å": -0.09, "7 Å": -0.08, "9 Å": -0.06, "12 Å": -0.04, "14 Å": -0.03}}, "LAK": {"oxide_edges_nearest_the_defect_in_the_clean_stack_eV": {"valence": -3.8, "conduction": 0.78}, "bader_charges": {"Al259": 0.49, "W60": -0.28, "W56": -0.25, "W59": -0.16, "W55": -0.2, "Hf95": 2.09, "W70": -0.03}, "their_changes_from_the_clean_stack": {"W60": -0.28, "W56": -0.26, "W59": -0.18, "W55": -0.19, "Hf95": 0.0, "W70": -0.12}, "spin_on_the_near_atoms_muB": 0.07, "shift_of_the_oxide's_bands_eV_by_distance_from_that_interface": {"4 Å": -0.08, "7 Å": -0.08, "9 Å": -0.05, "12 Å": -0.04, "14 Å": -0.03}}, "r²SCAN": {"oxide_edges_nearest_the_defect_in_the_clean_stack_eV": {"valence": -3.69, "conduction": 0.76}, "bader_charges": {"Al259": 0.54, "W60": -0.26, "W56": -0.24, "W59": -0.17, "W55": -0.19, "Hf95": 2.0, "W70": -0.01}, "their_changes_from_the_clean_stack": {"W60": -0.25, "W56": -0.24, "W59": -0.18, "W55": -0.18, "Hf95": -0.02, "W70": -0.11}, "spin_on_the_near_atoms_muB": 0.0, "shift_of_the_oxide's_bands_eV_by_distance_from_that_interface": {"4 Å": -0.07, "7 Å": -0.07, "9 Å": -0.05, "12 Å": -0.03, "14 Å": -0.02}}, "PBEsol": {"oxide_edges_nearest_the_defect_in_the_clean_stack_eV": {"valence": -3.28, "conduction": 0.59}, "bader_charges": {"Al259": 0.5, "W60": -0.22, "W56": -0.21, "W59": -0.16, "W55": -0.18, "Hf95": 1.91, "W70": 0.01}, "their_changes_from_the_clean_stack": {"W60": -0.21, "W56": -0.2, "W59": -0.15, "W55": -0.16, "Hf95": -0.01, "W70": -0.1}, "spin_on_the_near_atoms_muB": 0.0, "shift_of_the_oxide's_bands_eV_by_distance_from_that_interface": {"4 Å": -0.06, "7 Å": -0.06, "9 Å": -0.04, "12 Å": -0.03, "14 Å": -0.02}}}, "run_times": ["search of the defect's forms with the learned potential PET-MAD (258 atoms): 186 s on 16 vCPUs (AMD EPYC).", "relaxation with r²SCAN, 6 runs (258 atoms): 137 to 2,143 s each on 16 vCPUs (AMD EPYC, AMD EPYC 9755, Intel Xeon).", "single point with r²SCAN, 4 runs (258 atoms): 420 to 1,449 s each on 32 vCPUs (AMD EPYC, Intel Xeon).", "relaxations with a learned potential, and not DFT (258 atoms): 7 s on one shared H100.", "single point with HSE06, 2 runs (258 atoms): 244 to 343 s each on one H100.", "run in the DFT code that needed a larger machine (258 atoms): 6,767 s on 60 vCPUs (Intel Xeon).", "single point with LAK, 2 runs (258 atoms): 1,555 to 4,044 s each on 32 vCPUs (AMD EPYC).", "single point with PBEsol, 2 runs (258 atoms): 696 to 1,432 s each on 32 vCPUs (AMD EPYC, Intel Xeon)."]}